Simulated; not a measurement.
{"formula": "Rb2Mg5P4", "space_group": "Cmcm", "property": "relaxed structure and formation energy", "method": {"name": "r²SCAN", "program": "dft", "known_error": "On compounds other than oxides and halides in our tests, it missed measured formation enthalpies by 0.06 eV per atom and volumes by 1.6% on average. Its competing phases and elements may have used any of our builds. Put on one zero, their energies agreed within 0.13 meV per atom in nine of ten, but about one magnetic run in fifty ended in another state."}, "notes": ["A learned potential took the relaxation's first steps, and DFT finished it. No distortion of lower symmetry was looked for, except any that an order of spins or orbitals brings, so the crystal may be unstable against one.", "The hull is built from a list of measured and predicted phases of these elements, in the same method. Most of those were relaxed by a learned potential and then loosely by DFT, which in a few left the potential's cell as it was.", "A label such as Mg1 counts that element's sites, in the structure's order.", "The formation energy is relative to bcc Rb, hcp Mg and black P (measured enthalpies usually start from red P or else from white P, which lies higher).", "Our list of phases has no other structure of this formula, so none was compared.", "The gap in r²SCAN is typically 20 to 30% too narrow, by our tests."], "values": {"formation_energy_eV_per_atom": -0.809, "energy_above_hull_meV_per_atom": 0, "cohesive_energy_eV_per_atom": 2.95, "band_gap_eV": 2.56, "gap_is_direct": false, "least_direct_gap_eV": 2.57, "density_g_per_cm3": 2.68, "volume_Å3_per_atom": 23.47, "magnetic_order": "none", "dimensions_of_bonding": 3, "is_polar": false, "nearest_neighbours_Å": {"Mg–P": 2.55, "Rb–P": 3.42}, "neighbours": {"Rb": "6 P (2 at 3.42, 2 at 3.58 and 2 at 3.84 Å), 8 Mg at 3.58 to 3.93 Å and 2 Rb at 3.71 Å [2 more P at 3.98 Å]", "Mg1": "4 P (2 at 2.64 and 2 at 2.66 Å) [MgP₄, with angles of 87, 89 and 121°]", "Mg2": "4 P (1 at 2.55 and 3 at 2.62 Å) [MgP₄, with angles of 90, 100, 108 and 125°]", "Mg3": "4 P (1 at 2.55, 2 at 2.62 and 1 at 2.66 Å) [MgP₄ tetrahedron, angles 89 to 121°]", "P1": "5 Mg (1 at 2.55, 3 at 2.62 and 1 at 2.66 Å) and 2 Rb at 3.42 Å", "P2": "5 Mg at 2.55 to 2.66 Å and 4 Rb (2 at 3.58 and 2 at 3.84 Å)"}, "shortest_distances_of_other_pairs_Å": {"Mg–Mg": 3.1}, "lowest_mixture_of_other_formulas": [{"formula": "RbMgP", "space_group": "P4/nmm", "share_of_atoms": 0.545, "formation_energy_eV_per_atom": -0.784, "structure_is_by_analogy": true}, {"formula": "Mg3P2", "space_group": "Ia-3", "share_of_atoms": 0.455, "formation_energy_eV_per_atom": -0.824, "structure_is_from": "the Materials Project"}], "energy_above_that_mixture_meV_per_atom": -7}, "structure": {"cell": {"a": 11.937, "b": 7.179, "c": 12.048}, "sites": [["Rb", "8e", 0.2108, 0, 0], ["Mg", "4c", 0, 0.0087, 0.25], ["Mg", "8f", 0, 0.3576, 0.6084], ["Mg", "8g", 0.1458, 0.3754, 0.25], ["P", "8f", 0, 0.2773, 0.0982], ["P", "8g", 0.1549, 0.7456, 0.25]], "relaxed_in": "r²SCAN", "before_relaxation": {"source": "a guess, made by putting other elements into another crystal's structure, and relaxing or resizing it with learned potentials", "space_group": "Cmcm", "cell": {"a": 11.914, "b": 7.201, "c": 12.049}, "sites": [["Rb", "8e", 0.2092, 0, 0], ["Mg", "4c", 0, 0.0088, 0.25], ["Mg", "8f", 0, 0.3583, 0.6083], ["Mg", "8g", 0.1466, 0.3764, 0.25], ["P", "8f", 0, 0.2776, 0.0982], ["P", "8g", 0.1552, 0.745, 0.25]]}}, "notes_on_the_results": {"notes": ["Through their 4 P, Mg1 and Mg3 each share edges with 4 Mg, and corners with 8 Mg (Mg–P–Mg 113 to 147°). Through its 4 P, Mg2 shares edges with 5 Mg, and corners with 6 Mg (Mg–P–Mg 128 to 147°). That count leaves out Rb.", "The relaxed crystal is itself among the listed phases, one built by analogy with a form of Rb₂Zn₅As₄.", "No moments survive from a start with parallel spins.", "The band gap is indirect, from a point near k = (0.33, 0, 0) to Γ. At their nearest, the two edges' k-points lie 0.18 Å⁻¹ apart. The least direct gap lies at Γ. Here k is in the reciprocal axes of the conventional cell."]}, "run_times": {"relaxation_and_ground_state": ["The learned potential PET-MAD, first guess at the structure, which DFT may not use (22 atoms): 12 s on 4 vCPUs (AMD EPYC).", "r²SCAN single point (22 atoms, 16 k-points, spin-polarised): 19 s on 4 vCPUs (AMD EPYC).", "r²SCAN single point (22 atoms, 96 k-points): 7 s on 16 vCPUs (AMD EPYC).", "r²SCAN relaxation (22 atoms, 16 k-points, 4 steps): 8 s on 16 vCPUs (AMD EPYC).", "r²SCAN single point with band energies, 2 runs (22 atoms, 16 k-points): 10 s (bands at 36 k-points) and 12 s (bands at 43 k-points) on 16 vCPUs (AMD EPYC).", "Together these used 12 vCPU-minutes."]}}